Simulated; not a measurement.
{"material": "Pnma PtSi(101) on Pm-3n Nb₃Sn(110)", "family": "joints between two conductors", "design": {"substrate": "Nb3Sn", "film": "PtSi", "fit": 1}, "method": "One abrupt interface between two stoichiometric slabs in vacuum, at 0 K, with the film strained to the substrate. Indices are on the axes of each space group's standard setting. Each crystal was relaxed beforehand in r²SCAN+rVV10 in VASP. The learned potential PET-MAD ranked its faces and endings, and with D3 chose the arrangement, and but for magnetic metals and some other magnets set the film's thinning and inner displacements and each slab's far face, which DFT holds as they are. r²SCAN+rVV10 in our DFT code (PAW, 480 eV, dipole correction) relaxed up to 6 Å on each side of the interface, and the same atoms of each slab alone, for up to three pairs of endings. The values are those of the pair with the highest work of separation less the cost of its two cuts, which is the potential's less what the bare slabs gain in DFT.", "check_against_measurements": {"summary": "The works were compared with published values for 30 pairs. The 6 pairs of solid elements, whose values rest on estimated surface energies, were 0.27 J/m² off (root mean square), but the 24 of a metal on a carbide, nitride or boride, mostly measured as liquid drops and then raised by 28% (the median by which the solid metals' calculated surface energies exceed their liquids' measured surface tensions), were 1.3 J/m² too high on average, and their differences hardly beat predicting none (1.15 against 1.26 J/m²). The work functions of 41 faces, nearly all of elements, were 0.31 eV off, and 0.11 eV too low on average. Works between other compounds, and the distance, are unchecked. About a fifth of the library was added after this comparison: most of its magnets, ordered alloys and semimetals, every crystal of over 24 atoms, and those with Pr, Nd or a noble gas.", "properties": {"work of separation": {"bar": "missed, with an error in a change of 1.18 J/m², against a bar of 0.45 and 1.44 for predicting no change", "least_change_taken_as_resolved": "1.45 J/m²"}, "contact potential": {"bar": "missed, with an error in a change of 0.41 eV, against a bar of 0.30 and 0.82 for predicting no change", "least_change_taken_as_resolved": "0.45 eV"}}}, "warnings": ["Nothing tests how far the two crystals would react in time, or whether this interface could be grown. Other faces, endings or oxygen contents can give very different values."], "caution": "Some of these results are doubtful; see the notes after them.", "substrate": {"formula": "Nb3Sn", "space_group": "Pm-3n", "lattice_lengths_A": [5.291, 5.291, 5.291], "face": "(110)", "cells_in_the_ending": 1, "outer_planes_before_relaxing": "Nb₂, Nb₂ at 0.9 Å, Nb₂ at 1.9 Å, Sn₂ at 2.8 Å", "on_the_relaxed_bare_face": "each element's outermost atom lies at a depth of 0.0 Å for Nb and 2.7 Å for Sn", "bare_work_function_eV": 3.72}, "film": {"formula": "PtSi", "space_group": "Pnma", "lattice_lengths_A": [5.611, 3.606, 5.932], "face": "(101)", "cells_in_the_ending": 1, "outer_planes_before_relaxing": "Pt₂Si, Si at 0.9 Å, Si at 1.7 Å, Pt₂Si at 2.5 Å", "on_the_relaxed_bare_face": "each element's outermost atom lies at a depth of 0.0 Å for Si and 0.2 Å for Pt", "note": "The lattice lengths are the unstrained crystal's, and the bare levels the strained film's.", "bare_work_function_eV": 5.08}, "fit": "4 cells of PtSi(101) on 3 of Nb₃Sn(110), with [010] along [1-10], in 118.8 Å² and 192 atoms; the film is strained by +3.8% and −2.8% in the plane and −0.8% along its normal", "values": {"work_of_separation_J_per_m2": 4.27, "shortest_distance_across_A": 2.55, "contact_potential_eV": 1.36}, "standard_errors": {}, "definitions": {"work_of_separation_J_per_m2": "The energy to part the interface into two relaxed slabs, with the film still strained.", "shortest_distance_across_A": "The shortest distance between an atom of the substrate and one of the film.", "contact_potential_eV": "The film's work function less the substrate's, on the bare faces that join."}, "search": ["the learned potential PET-MAD, with D3's dispersion, relaxed 30 placings of 3 pairs of endings, and has a work of separation of 4.52 J/m² for this one", "Nb₃Sn ends, before relaxing and in one cell of its face, in Nb₂, Nb₂ at 0.9 Å, Nb₂ at 1.9 Å, Sn₂ at 2.8 Å", "PtSi ends, before relaxing and in one cell of its face, in Pt₂Si, Si at 0.9 Å, Si at 1.7 Å, Pt₂Si at 2.5 Å"], "other_endings": ["in the same DFT with Nb₃Sn ending in Sn, Nb₂ at 0.9 Å, Nb₂ at 1.9 Å, Nb₂ at 2.8 Å (the cut goes through a plane of Sn₂, and leaves it partly filled, with Sn), which ranks 0.99 J/m² behind: contact potential +0.55 eV and work of separation 3.32 J/m², with a bare work function of 4.53 eV for Nb₃Sn and Si–Nb nearest across (its joined cell's furthest atom, of Si, moved 2.64 Å; less sure, for a rearranged joined cell and the start of a reaction or of mixing)"], "bonding": "shortest distance across 2.55 Å (Si–Nb, the film's atom first); contacts within 1.17 times their covalent radii and 0.7 Å of both atoms' shortest: Si–Nb 21.9 per nm² at 2.55–3.11 Å, Pt–Nb 28.6 per nm² at 2.58–3.26 Å", "structure": {"cell_A": [[0.0, 7.483, 0.0], [-15.873, 0.0, 0.0], [0.0, 0.0, 40.32]], "symbols": "Sn Sn Nb Nb Nb Nb Nb Nb Sn Sn Nb Nb Nb Nb Nb Nb Sn Sn Nb Nb Nb Nb Nb Nb Sn Sn Nb Nb Nb Nb Nb Nb Sn Sn Nb Nb Nb Nb Nb Nb Sn Sn Nb Nb Nb Nb Nb Nb Sn Sn Nb Nb Nb Nb Nb Nb Sn Sn Nb Nb Nb Nb Nb Nb Sn Sn Nb Nb Nb Nb Nb Nb Sn Sn Nb Nb Nb Nb Nb Nb Sn Sn Nb Nb Nb Nb Nb Nb Sn Sn Nb Nb Nb Nb Nb Nb Pt Pt Si Si Si Si Pt Pt Pt Pt Si Si Si Si Pt Pt Pt Pt Si Si Si Si Pt Pt Pt Pt Si Si Si Si Pt Pt Pt Pt Si Si Si Si Pt Pt Pt Pt Si Si Si Si Pt Pt Pt Pt Si Si Si Si Pt Pt Pt Pt Si Si Si Si Pt Pt Pt Pt Si Si Si Si Pt Pt Pt Pt Si Si Si Si Pt Pt Pt Pt Si Si Si Si Pt Pt Pt Pt Si Si Si Si Pt Pt", "substrate_atoms": 96, "positions_from_the_learned_potential_A": [[-10.58, 7.46, 7.27], [-7.94, 3.77, 7.27], [-7.94, 6.64, 8.18], [-10.59, 4.59, 8.18], [-9.26, 1.87, 9.13], [-6.61, 1.87, 9.12], [-7.94, 4.75, 10.02], [-10.59, 6.48, 10.02], [-10.58, 3.73, 11.0], [-7.94, 0.01, 10.99], [-7.94, 2.82, 11.87], [-10.58, 0.93, 11.87], [-9.26, 5.61, 12.83], [-6.61, 5.61, 12.83], [-7.94, 0.94, 13.77], [-10.58, 2.81, 13.77], [-10.58, 0.0, 14.7], [-7.94, 3.74, 14.7], [-7.94, 6.55, 15.64], [-10.58, 4.68, 15.64], [-9.27, 1.9, 16.56], [-6.6, 1.91, 16.56], [-7.95, 4.76, 17.49], [-10.57, 6.57, 17.53], [-10.58, 3.81, 18.44], [-7.95, 0.1, 18.42], [-7.94, 2.87, 19.33], [-10.62, 0.97, 19.42], [-9.24, 5.73, 20.34], [-6.62, 5.75, 20.23], [-7.93, 1.08, 21.29], [-10.53, 2.84, 21.15], [-5.29, 7.46, 7.27], [-2.65, 3.77, 7.27], [-2.65, 6.64, 8.18], [-5.3, 4.59, 8.18], [-3.97, 1.87, 9.13], [-1.32, 1.87, 9.12], [-2.65, 4.75, 10.02], [-5.3, 6.48, 10.02], [-5.29, 3.73, 11.0], [-2.65, 0.01, 10.99], [-2.65, 2.82, 11.87], [-5.29, 0.93, 11.87], [-3.97, 5.61, 12.83], [-1.32, 5.61, 12.83], [-2.65, 0.94, 13.77], [-5.29, 2.81, 13.77], [-5.29, 0.0, 14.7], [-2.65, 3.74, 14.7], [-2.65, 6.55, 15.64], [-5.29, 4.68, 15.64], [-3.97, 1.88, 16.59], [-1.33, 1.84, 16.56], [-2.63, 4.65, 17.53], [-5.29, 6.59, 17.53], [-5.28, 3.85, 18.45], [-2.64, 7.41, 18.44], [-2.68, 2.77, 19.42], [-5.26, 1.08, 19.28], [-3.92, 5.62, 20.59], [-1.3, 5.5, 20.35], [-2.6, 0.9, 21.15], [-5.31, 2.96, 21.25], [-15.87, 7.46, 7.27], [-13.23, 3.77, 7.27], [-13.23, 6.64, 8.18], [-0.01, 4.59, 8.18], [-14.55, 1.87, 9.13], [-11.9, 1.87, 9.12], [-13.23, 4.75, 10.02], [-0.0, 6.48, 10.02], [-0.0, 3.73, 11.0], [-13.23, 0.01, 10.99], [-13.23, 2.82, 11.87], [-0.0, 0.93, 11.87], [-14.55, 5.61, 12.83], [-11.91, 5.61, 12.83], [-13.23, 0.94, 13.77], [0.0, 2.81, 13.77], [0.0, 0.0, 14.7], [-13.23, 3.74, 14.7], [-13.23, 6.55, 15.64], [0.0, 4.68, 15.64], [-14.53, 1.83, 16.57], [-11.91, 1.86, 16.59], [-13.23, 4.63, 17.52], [-0.01, 6.47, 17.49], [-0.01, 3.64, 18.42], [-13.21, 7.37, 18.45], [-13.2, 2.66, 19.28], [-0.0, 0.87, 19.34], [-14.56, 5.47, 20.24], [-11.86, 5.59, 20.6], [-13.24, 0.78, 21.24], [-0.0, 2.67, 21.3], [-0.82, 3.74, 32.93], [-4.84, 1.86, 32.89], [-15.19, 1.87, 33.05], [-2.5, 1.86, 32.31], [-4.62, 3.73, 31.5], [-15.81, 3.74, 30.78], [-2.35, 3.73, 30.53], [-14.32, 1.87, 30.52], [-4.71, 3.74, 29.03], [-0.76, 1.86, 28.97], [-3.15, 1.87, 28.88], [-14.31, 1.88, 28.14], [-0.51, 3.72, 27.43], [-3.73, 3.65, 26.77], [-14.11, 3.82, 26.61], [-2.22, 1.84, 26.5], [-0.44, 3.52, 24.86], [-4.68, 1.7, 24.97], [-14.76, 1.84, 23.82], [-2.19, 1.59, 23.97], [-4.42, 3.61, 23.62], [-0.1, 4.83, 22.7], [-2.56, 3.4, 22.17], [-13.34, 3.44, 21.8], [-8.76, 3.74, 32.93], [-12.78, 1.86, 32.89], [-7.25, 1.87, 33.05], [-10.43, 1.86, 32.31], [-12.55, 3.73, 31.5], [-7.87, 3.74, 30.78], [-10.29, 3.73, 30.53], [-6.38, 1.87, 30.52], [-12.65, 3.74, 29.03], [-8.7, 1.86, 28.97], [-11.08, 1.87, 28.88], [-6.37, 1.88, 28.14], [-8.44, 3.72, 27.43], [-11.66, 3.79, 26.73], [-6.1, 3.71, 26.65], [-10.16, 1.91, 26.49], [-8.31, 3.58, 25.06], [-12.62, 2.05, 24.96], [-6.82, 1.9, 23.82], [-10.13, 2.16, 23.97], [-11.97, 4.02, 23.55], [-7.78, 3.76, 21.74], [-9.7, 4.58, 22.93], [-5.4, 0.29, 21.8], [-0.82, 7.48, 32.93], [-4.84, 5.6, 32.89], [-15.19, 5.61, 33.05], [-2.5, 5.6, 32.31], [-4.62, 7.48, 31.5], [-15.81, 7.48, 30.78], [-2.35, 7.48, 30.53], [-14.32, 5.61, 30.52], [-4.71, 7.48, 29.03], [-0.76, 5.6, 28.97], [-3.15, 5.61, 28.88], [-14.31, 5.62, 28.14], [-0.51, 7.47, 27.43], [-3.72, 7.44, 26.73], [-14.04, 0.04, 26.66], [-2.12, 5.51, 26.58], [-0.37, 0.17, 25.07], [-4.54, 5.55, 25.21], [-14.92, 5.63, 24.93], [-2.36, 4.86, 24.24], [-4.04, 7.22, 23.55], [-15.71, 7.47, 21.75], [-1.76, 6.65, 22.93], [-13.8, 5.94, 22.76], [-8.76, 7.48, 32.93], [-12.78, 5.6, 32.89], [-7.25, 5.61, 33.05], [-10.43, 5.6, 32.31], [-12.55, 7.48, 31.5], [-7.87, 7.48, 30.78], [-10.29, 7.48, 30.53], [-6.38, 5.61, 30.52], [-12.65, 7.48, 29.03], [-8.7, 5.6, 28.97], [-11.08, 5.61, 28.88], [-6.37, 5.62, 28.14], [-8.44, 7.47, 27.43], [-11.66, 0.1, 26.77], [-6.17, 7.41, 26.61], [-10.06, 5.71, 26.58], [-8.38, 0.22, 24.86], [-12.48, 5.68, 25.21], [-6.98, 5.59, 24.93], [-10.3, 6.38, 24.24], [-12.36, 0.14, 23.62], [-8.03, 6.4, 22.7], [-10.49, 0.34, 22.16], [-5.86, 5.28, 22.76]], "relaxed_positions_A": [[-10.58, 7.46, 7.27], [-7.94, 3.77, 7.27], [-7.94, 6.64, 8.18], [-10.59, 4.59, 8.18], [-9.26, 1.87, 9.13], [-6.61, 1.87, 9.12], [-7.94, 4.75, 10.02], [-10.59, 6.48, 10.02], [-10.58, 3.73, 11.0], [-7.94, 0.01, 10.99], [-7.94, 2.82, 11.87], [-10.58, 0.93, 11.87], [-9.26, 5.61, 12.83], [-6.61, 5.61, 12.83], [-7.94, 0.94, 13.77], [-10.58, 2.81, 13.77], [-10.58, 0.0, 14.7], [-7.94, 3.74, 14.7], [-7.94, 6.55, 15.64], [-10.58, 4.68, 15.64], [-9.27, 1.87, 16.54], [-6.6, 1.9, 16.54], [-7.93, 4.75, 17.5], [-10.54, 6.58, 17.53], [-10.57, 3.78, 18.4], [-7.92, 0.1, 18.44], [-7.96, 2.85, 19.37], [-10.63, 0.95, 19.44], [-9.25, 5.66, 20.3], [-6.58, 5.73, 20.2], [-7.81, 1.12, 21.4], [-10.5, 2.84, 21.12], [-5.29, 7.46, 7.27], [-2.65, 3.77, 7.27], [-2.65, 6.64, 8.18], [-5.3, 4.59, 8.18], [-3.97, 1.87, 9.13], [-1.32, 1.87, 9.12], [-2.65, 4.75, 10.02], [-5.3, 6.48, 10.02], [-5.29, 3.73, 11.0], [-2.65, 0.01, 10.99], [-2.65, 2.82, 11.87], [-5.29, 0.93, 11.87], [-3.97, 5.61, 12.83], [-1.32, 5.61, 12.83], [-2.65, 0.94, 13.77], [-5.29, 2.81, 13.77], [-5.29, 0.0, 14.7], [-2.65, 3.74, 14.7], [-2.65, 6.55, 15.64], [-5.29, 4.68, 15.64], [-3.98, 1.89, 16.58], [-1.33, 1.87, 16.54], [-2.6, 4.64, 17.53], [-5.29, 6.56, 17.54], [-5.28, 3.82, 18.42], [-2.63, 7.44, 18.4], [-2.69, 2.79, 19.43], [-5.22, 1.07, 19.28], [-3.93, 5.62, 20.5], [-1.31, 5.56, 20.3], [-2.56, 0.9, 21.12], [-5.16, 3.01, 21.25], [-15.87, 7.46, 7.27], [-13.23, 3.77, 7.27], [-13.23, 6.64, 8.18], [-0.01, 4.59, 8.18], [-14.55, 1.87, 9.13], [-11.9, 1.87, 9.12], [-13.23, 4.75, 10.02], [-0.0, 6.48, 10.02], [-0.0, 3.73, 11.0], [-13.23, 0.01, 10.99], [-13.23, 2.82, 11.87], [-0.0, 0.93, 11.87], [-14.55, 5.61, 12.83], [-11.91, 5.61, 12.83], [-13.23, 0.94, 13.77], [0.0, 2.81, 13.77], [0.0, 0.0, 14.7], [-13.23, 3.74, 14.7], [-13.23, 6.55, 15.64], [0.0, 4.68, 15.64], [-14.53, 1.84, 16.54], [-11.92, 1.85, 16.58], [-13.22, 4.66, 17.54], [0.01, 6.48, 17.5], [0.02, 3.64, 18.44], [-13.21, 7.41, 18.42], [-13.15, 2.67, 19.28], [-0.02, 0.89, 19.37], [-14.52, 5.49, 20.2], [-11.87, 5.6, 20.5], [-13.1, 0.73, 21.25], [0.13, 2.62, 21.4], [-0.84, 3.74, 33.03], [-4.85, 1.87, 32.99], [-15.2, 1.87, 33.16], [-2.51, 1.87, 32.42], [-4.63, 3.74, 31.61], [-15.82, 3.74, 30.89], [-2.36, 3.74, 30.63], [-14.33, 1.87, 30.62], [-4.73, 3.75, 29.13], [-0.77, 1.86, 29.08], [-3.16, 1.87, 28.99], [-14.32, 1.88, 28.24], [-0.52, 3.73, 27.53], [-3.73, 3.67, 26.85], [-14.08, 3.79, 26.73], [-2.17, 1.87, 26.65], [-0.43, 3.67, 25.02], [-4.59, 1.75, 25.13], [-14.71, 1.97, 24.11], [-2.13, 1.65, 24.1], [-4.35, 3.61, 23.67], [-0.14, 4.92, 22.65], [-2.38, 3.39, 22.3], [-13.29, 3.48, 21.79], [-8.77, 3.74, 33.03], [-12.79, 1.87, 32.99], [-7.27, 1.87, 33.16], [-10.45, 1.87, 32.42], [-12.57, 3.74, 31.61], [-7.89, 3.74, 30.89], [-10.3, 3.74, 30.63], [-6.39, 1.87, 30.62], [-12.66, 3.75, 29.13], [-8.71, 1.86, 29.08], [-11.1, 1.87, 28.99], [-6.39, 1.88, 28.24], [-8.46, 3.73, 27.53], [-11.66, 3.76, 26.82], [-6.11, 3.75, 26.77], [-10.11, 1.87, 26.65], [-8.27, 3.49, 25.17], [-12.53, 2.0, 25.13], [-6.78, 1.77, 24.12], [-10.07, 2.09, 24.1], [-11.98, 3.91, 23.64], [-7.66, 3.81, 21.71], [-9.65, 4.39, 22.99], [-5.36, 0.26, 21.79], [-0.84, 7.48, 33.03], [-4.85, 5.61, 32.99], [-15.2, 5.61, 33.16], [-2.51, 5.61, 32.42], [-4.63, 7.48, 31.61], [-15.82, 7.48, 30.89], [-2.36, 7.48, 30.63], [-14.33, 5.61, 30.62], [-4.73, 7.49, 29.13], [-0.77, 5.6, 29.08], [-3.16, 5.61, 28.99], [-14.32, 5.62, 28.24], [-0.52, 7.47, 27.53], [-3.72, 7.46, 26.82], [-14.04, 0.01, 26.77], [-2.15, 5.54, 26.68], [-0.33, 0.25, 25.17], [-4.54, 5.58, 25.24], [-14.91, 5.72, 24.97], [-2.34, 5.01, 24.28], [-4.04, 7.32, 23.64], [-15.6, 7.42, 21.71], [-1.71, 6.83, 22.99], [-13.8, 5.96, 22.8], [-8.77, 7.48, 33.03], [-12.79, 5.61, 32.99], [-7.27, 5.61, 33.16], [-10.45, 5.61, 32.42], [-12.57, 7.48, 31.61], [-7.89, 7.48, 30.89], [-10.3, 7.48, 30.63], [-6.39, 5.61, 30.62], [-12.66, 7.49, 29.13], [-8.71, 5.6, 29.08], [-11.1, 5.61, 28.99], [-6.39, 5.62, 28.24], [-8.46, 7.47, 27.53], [-11.67, 0.07, 26.85], [-6.15, 7.45, 26.73], [-10.09, 5.68, 26.68], [-8.37, 0.07, 25.02], [-12.48, 5.65, 25.24], [-6.97, 5.51, 24.97], [-10.28, 6.21, 24.28], [-12.28, 0.13, 23.68], [-8.08, 6.31, 22.65], [-10.32, 0.35, 22.3], [-5.87, 5.26, 22.8]], "largest_force_eV_per_A": 0.061}, "notes_on_the_results": {"warnings": ["The joined cell has rearranged, moving an atom of Pt in PtSi by 1.9 Å, and another search could end elsewhere.", "The crystals have begun to react or mix, and the values include that. These atoms have lost at least half of their shortest bonds to their own crystal, and are bonded to the other: 4 Si of PtSi (from Pt to Nb) and 2 Pt of PtSi (from Si to Nb)."]}, "run_times": ["structure search with the learned potential PET-MAD and D3 (192 atoms): 454 s on 16 vCPUs (AMD EPYC).", "r²SCAN+rVV10 relaxation of a slab in our DFT code, 5 runs (96 to 192 atoms): 117 to 1,698 s each on 16 vCPUs (Intel Xeon).", "r²SCAN+rVV10 single point of a slab in our DFT code, 5 runs (96 to 192 atoms): 61 to 882 s each on 16 vCPUs (Intel Xeon)."]}